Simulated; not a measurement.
{"formula": "Ho3ScO6", "space_group": "R-3", "property": "dielectric response", "method": {"name": "r²SCAN perturbation theory, at 0 K", "program": "our DFT code", "known_error": "In our tests against measurements, in r²SCAN, electronic permittivities under 5, in transition metals' compounds, were typically 10% off (4 crystals), and static ones under 20 were 4% off (85, mostly measured at room temperature); in oxides with 4f in the core, three electronic ones were within 7% and four static ones under 30 were 1 to 22% off."}, "notes": ["The indices and the reflectance, at normal incidence, hold well below the gap and above the vibrations, and the polarisability is by Clausius and Mossotti's relation. A single permittivity is a mean over directions, and the single index and the reflectance follow from the mean electronic permittivity. The principal indices are listed lowest first, and the birefringence is their spread.", "Tensors have x along a and y in the plane of a and b, and a Born tensor is that of the atom at its site's listed position, with a row for each direction of the field. An element's sites are numbered in the structure's order.", "The listed frequencies are harmonic, at Γ and transverse, with each degenerate set given once. Stability away from Γ wasn't calculated.", "The remaining notes are on the crystal's structure and ground state.", "Ho is calculated as trivalent, with its 4f electrons held in the core, so their moment and levels are left out. Its PAW file is pslibrary's, regenerated with an added f projector that was set by agreement with VASP.", "The gap in r²SCAN is usually too narrow, but the 4f levels that are left out, above all Pr's and Tb's, can really lie inside a wide gap, and make the real one narrower still."], "structure": {"cell": {"a": 9.386, "c": 10.886}, "sites": [["Ho", "18f", 0.0412, 0.2669, 0.2057], ["Sc", "3a", 0, 0, 0], ["Sc", "3b", 0, 0, 0.5], ["O", "18f", 0.027, 0.2102, 0.4032], ["O", "18f", 0.0279, 0.1859, 0.8788]], "relaxed_in": "r²SCAN", "starting_structure": "a calculated one from the Materials Project"}, "values": {"static_permittivity": 12.7, "electronic_permittivity": 3.87, "ionic_permittivity": 8.8, "refractive_index": 1.97, "principal_refractive_indices": [1.953, 1.973, 1.973], "birefringence": 0.02, "reflectance_below_the_gap": 0.106, "electronic_polarisability_Å3_per_formula_unit": 16.1, "static_permittivity_tensor": [[13.2, 0, 0], [0, 13.2, 0], [0, 0, 11.7]], "electronic_permittivity_tensor": [[3.89, 0, 0], [0, 3.89, 0], [0, 0, 3.81]], "born_charges_e": [{"site": "Ho", "mean": 3.64, "tensor": [[3.89, 0.08, 0.07], [0.1, 3.52, 0], [0.02, -0.08, 3.51]]}, {"site": "Sc1", "mean": 3.76, "tensor": [[3.4, -0.02, 0], [0.02, 3.4, 0], [0, 0, 4.49]]}, {"site": "Sc2", "mean": 3.8, "tensor": [[4.23, 0.14, 0], [-0.14, 4.23, 0], [0, 0, 2.94]]}, {"site": "O1", "mean": -2.44, "tensor": [[-2.14, 0.01, -0.06], [0.04, -2.38, 0.36], [0.05, 0.34, -2.79]]}, {"site": "O2", "mean": -2.46, "tensor": [[-2.61, 0.12, -0.18], [0.1, -2.82, 0.34], [-0.19, 0.38, -1.96]]}], "infrared_active_frequencies_cm-1": [86, 101, 136, 150, 233, 265, 267, 275, 306, 337, 342, 357, 369, 378, 403, 411, 471, 486, 559, 587], "permittivity_that_each_adds": [0.01, 0.03, 0.05, 0.0, 0.05, 1.32, 0.66, 0.16, 0.6, 2.82, 0.13, 0.4, 0.69, 0.12, 0.55, 0.97, 0.07, 0.09, 0.05, 0.04], "other_optical_frequencies_cm-1": [115, 131, 138, 158, 185, 202, 282, 320, 351, 388, 389, 394, 421, 464, 502, 584, 611, 646], "highest_polar_longitudinal_frequency_cm-1": 647}, "ground_state": {"method": "r²SCAN", "program": "our DFT code", "energy_above_hull_meV_per_atom": 0, "magnetic_order_without_4f_moments": "none"}, "notes_on_the_results": {"notes": ["Of the 8.80 that the ions add to the mean permittivity, 2.82 comes from the vibration at 337 cm⁻¹ (kinetic energy 55% O and 42% Sc), 1.32 from that at 265 cm⁻¹ (52% O, 28% Sc and 19% Ho) and 0.97 from that at 411 cm⁻¹ (80% O and 19% Sc). The polar vibrations' mean frequency, weighted by what each adds and taken over inverse squares, is 325 cm⁻¹. That leaves out those under 233 cm⁻¹, which together add only 0.08.", "The lowest optical vibration's kinetic energy is 85% Ho and 10% O, and the highest one's 99% O.", "The structure's symmetry forbids piezoelectricity."]}, "run_times": {"this_property": ["Our DFT code, r²SCAN DFPT Γ-point phonons, permittivity and Born charges with their ground state (20 atoms, 54 k-points): 20 min on 4 vCPUs (Intel Xeon 6975P-C)."]}}